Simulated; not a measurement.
{"formula": "BiAuO2", "space_group": "C2/m", "property": "relaxed structure and formation energy", "method": {"name": "r²SCAN", "program": "dft", "known_error": "On oxides and halides in our tests, it missed measured formation enthalpies by 0.07 eV per atom and volumes by 1% on average. Its competing phases and elements may have used any of our builds. Put on one zero, their energies agreed within 0.13 meV per atom in nine of ten, but about one magnetic run in fifty ended in another state."}, "notes": ["A learned potential took the relaxation's first steps, and DFT finished it. No distortion of lower symmetry was looked for, except any that an order of spins or orbitals brings, so the crystal may be unstable against one.", "The values with spin–orbit coupling rest on a further run, with no atom moved. All the others leave it out. In our tests on four compounds of Pb, formation energies lay 0.12 eV per atom below measured enthalpies on average without the coupling, and 0.03 below with it.", "The hull is built from a list of measured and predicted phases of these elements, in the same method. Most of those were relaxed by a learned potential and then loosely by DFT, which in a few left the potential's cell as it was.", "In our tests the cohesive energies of 22 transition metals missed by 0.4 eV per atom on average, and a compound carries its elements' errors in proportion.", "Without spin–orbit coupling, which lowers free atoms of Tl, Pb, Bi and Po, the cohesive energy is too high.", "A label such as Au1 counts that element's sites, in the structure's order.", "The formation energy is relative to rhombohedral Bi, fcc Au and O₂ molecules.", "In our tests on compounds of Rh, Ir, Pd, Pt or Au with oxygen or a halogen, the gap in r²SCAN was typically 30 to 50% narrower than HSE06's, which may itself be too wide.", "With spin–orbit coupling a gap in r²SCAN is usually too narrow, so it needn't be nearer the real one than the gap without."], "values": {"formation_energy_eV_per_atom": -0.778, "energy_above_hull_meV_per_atom": 89, "cohesive_energy_eV_per_atom": 3.62, "band_gap_eV": 1.38, "gap_is_direct": false, "least_direct_gap_eV": 1.98, "density_g_per_cm3": 10.02, "volume_Å3_per_atom": 18.15, "magnetic_order": "none", "formation_energy_with_spin_orbit_eV_per_atom": -0.656, "band_gap_with_spin_orbit_eV": 1.01, "least_direct_gap_with_spin_orbit_eV": 1.56, "dimensions_of_bonding": 3, "is_polar": false, "nearest_neighbours_Å": {"Au–O": 2.0, "Bi–O": 2.17}, "neighbours": {"Bi": "6 O (5 at 2.17 to 2.45 and 1 at 2.90 Å)", "Au1": "2 O at 2.02 Å (180° apart)", "Au2": "2 O at 2.00 Å (180° apart)", "O1": "1 Au at 2.02 Å and 3 Bi (2 at 2.27 and 1 at 2.90 Å)", "O2": "1 Au at 2.00 Å and 3 Bi (1 at 2.17 and 2 at 2.45 Å)"}, "shortest_distances_of_other_pairs_Å": {"Bi–Au": 3.56, "Bi–Bi": 3.59, "Au–Au": 3.59}, "lowest_mixture_of_other_formulas": [{"formula": "Bi4Au2O9", "space_group": "Pbca", "share_of_atoms": 0.625, "formation_energy_eV_per_atom": -0.959, "structure_is_from": "the Materials Project"}, {"formula": "Bi2O3", "space_group": "P2_1/c", "share_of_atoms": 0.208, "formation_energy_eV_per_atom": -1.284, "structure_is_from": "the Materials Project"}, {"formula": "Au", "share_of_atoms": 0.167}], "energy_above_that_mixture_meV_per_atom": 89}, "structure": {"cell": {"a": 12.12, "b": 3.594, "c": 6.756, "beta": 99.3}, "sites": [["Bi", "4i", 0.2387, 0, 0.7373], ["Au", "2a", 0, 0, 0], ["Au", "2d", 0, 0.5, 0.5], ["O", "4i", 0.1636, 0, 0.1239], ["O", "4i", 0.3344, 0, 0.4928]], "relaxed_in": "r²SCAN", "before_relaxation": {"source": "a calculated one from the Alexandria database", "space_group": "C2/m", "cell": {"a": 12.328, "b": 3.668, "c": 6.727, "beta": 99.58}, "sites": [["Bi", "4i", 0.2384, 0, 0.7399], ["Au", "2a", 0, 0, 0], ["Au", "2d", 0, 0.5, 0.5], ["O", "4i", 0.1657, 0, 0.1092], ["O", "4i", 0.3345, 0, 0.4866]]}}, "notes_on_the_results": {"notes": ["Through its 6 O, Bi shares edges with 6 Bi. That count leaves out Au.", "Another structure of this formula, one from the Materials Project in space group P2_1/m, lies 40 meV per atom below the crystal. That structure has a formation energy of −0.818 eV per atom and 17.5 Å³ per atom, and is listed with 8 atoms in its primitive cell. On its own mesh of k-points, that structure's gap is 1.5 eV in r²SCAN.", "No moments survive from a start with parallel spins.", "The band gap is indirect, from a point near k = (0.45, 0.49, −0.28) to Γ. The least direct gap lies at Γ. Here k is in the reciprocal axes of the conventional cell."]}, "run_times": {"relaxation_and_ground_state": ["The learned potential PET-MAD, first guess at the structure, which DFT may not use (8 atoms): 17 s on 4 vCPUs (AMD EPYC).", "r²SCAN single point, 3 runs (8 atoms): from 5 s (80 k-points, spin-polarised) to 9 s (270 k-points) on 4 vCPUs (AMD EPYC), summing to 19 s.", "r²SCAN relaxation (8 atoms, 80 k-points, 7 steps): 7 s on 4 vCPUs (AMD EPYC).", "r²SCAN single point with band energies, 3 runs (8 atoms, 80 k-points): from 5 s (bands at 21 k-points) to 16 s (bands at 142 k-points) on 4 vCPUs (AMD EPYC), summing to 26 s.", "r²SCAN+SOC single point with band energies (8 atoms, 48 k-points, bands at 12 k-points): 14 s on 4 vCPUs (AMD EPYC).", "r²SCAN+SOC single point with band energies (8 atoms, 48 k-points, with a search for the band edges over many further k-points): 11 s on 16 vCPUs (AMD EPYC).", "Together these used 8.5 vCPU-minutes."]}}